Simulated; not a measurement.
{"formula": "Tl2Zr2SnSe6", "space_group": "C2/m", "property": "Mössbauer parameters", "of": {"nucleus": "119Sn"}, "method": {"name": "r²SCAN+rVV10", "program": "dft", "known_error": "In our tests its isomer shifts missed 27 measured ones by 0.12 mm/s on average, and its splittings were typically a quarter off, and too large for tin(II)."}, "notes": ["The parameters are for atoms at rest. Velocities are for the γ ray of 23.87 keV. The splitting has the sign of eQVzz, for the excited level's tabulated quadrupole moment Q of −132 mb (Stone, IAEA, INDC(NDS)-0833, 2021).", "The isomer shift is against CaSnO₃ or SnO₂, from the density at the nucleus by a straight line that is fitted to the measured shifts of 27 sites. How well it ranks similar crystals hasn't been tested.", "Spin–orbit coupling is left out, which can move the gradients at and beside Tl and Sn. In our tests it moved some heavy elements' by next to nothing, and Bi's in Bi₂Se₃ by over half.", "The remaining notes are on the crystal's structure and ground state.", "Without spin–orbit coupling, a narrow gap in r²SCAN+rVV10 of a compound of Sb, Te, Hg or Tl can be too wide as well as too narrow."], "values": {"sites": {"Sn": {"isomer_shift_mm_per_s": 3.69, "quadrupole_splitting_mm_per_s": 0.19, "Vzz_1e21_V_per_m2": -2.24, "asymmetry": 0.06, "Vzz_axis": "at 62° to its shortest bond (to Se)"}}}, "structure": {"cell": {"a": 6.955, "b": 11.986, "c": 7.866, "beta": 105.72}, "sites": [["Tl", "4g", 0, 0.1583, 0], ["Zr", "4h", 0, 0.3334, 0.5], ["Sn", "2c", 0, 0, 0.5], ["Se", "4i", 0.2996, 0, 0.2965], ["Se", "8j", 0.2423, 0.1782, 0.7034]], "relaxed_in": "r²SCAN+rVV10", "starting_structure": "a calculated one from the Alexandria database"}, "ground_state": {"method": "r²SCAN+rVV10", "program": "dft", "energy_above_hull_meV_per_atom": 7, "magnetic_order": "none"}, "notes_on_the_results": {"notes": ["By Löwdin's projections, Sn's valence shell holds 1.86 s and 1.73 p electrons, of which the p orbital along the axis of Vzz holds 0.58 electrons, and the two across it 0.57 each on average. These counts move charge from anions to cations, so they compare only between sites with like neighbours, and to about 0.03 electron. In our tests an imbalance of under 0.2 electron followed the gradient poorly. In a few test crystals an s electron was worth about +3.6 mm/s of shift, and a p electron −0.4."]}, "run_times": {"this_property": ["r²SCAN+rVV10 single point with electric field gradients (11 atoms, 144 k-points): 10 s on 16 vCPUs (AMD EPYC).", "r²SCAN+rVV10 single point (11 atoms, 144 k-points): 14 s on 16 vCPUs (AMD EPYC).", "Together these used 6.4 vCPU-minutes."]}}